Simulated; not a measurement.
{"formula": "C8H18Cl4Si2", "space_group": "P-1", "property": "lattice thermal conductivity", "of": {"temperature_K": 300}, "method": {"name": "the phonons' Boltzmann equation with three-phonon, four-phonon and isotope scattering, and wave-like tunnelling between branches, on forces from r²SCAN+rVV10", "program": "The DFT code, phono3py 4.13 and FourPhonon 1.3, with our own scripts for the force constants", "known_error": "In our tests near 300 K, some in PBEsol, crystals that were too anharmonic for this method or had imaginary modes came out at 0.3 to 4 times the measured value."}, "notes": ["An element's sites are numbered in the order in which the structure lists them.", "Wavevectors q are in the reciprocal axes of the conventional cell.", "The remaining notes are on the crystal's structure and ground state.", "In a crystal of molecules, the gap in r²SCAN+rVV10 was typically 35 to 45% narrower than by G₀W₀ in our tests."], "caution": "Some of these results are doubtful; see the notes after them.", "values": {"conductivity_W_per_m_K": null}, "structure": {"cell": {"a": 6.581, "b": 7.354, "c": 8.675, "alpha": 94.83, "beta": 108.12, "gamma": 112.17}, "sites": [["Si", "2i", 0.017, 0.0192, 0.1405], ["C", "2i", 0.0645, 0.27, 0.255], ["C", "2i", 0.0688, 0.2548, 0.431], ["C", "2i", 0.1366, 0.6755, 0.8376], ["C", "2i", 0.3014, 0.4318, 0.2652], ["H", "2i", 0.1007, 0.8526, 0.5704], ["H", "2i", 0.1071, 0.403, 0.5001], ["H", "2i", 0.1075, 0.5299, 0.7697], ["H", "2i", 0.1447, 0.6612, 0.9635], ["H", "2i", 0.2061, 0.2114, 0.5003], ["H", "2i", 0.3087, 0.7872, 0.847], ["H", "2i", 0.3023, 0.4513, 0.142], ["H", "2i", 0.3322, 0.5764, 0.336], ["H", "2i", 0.4496, 0.3972, 0.328], ["Cl", "2i", 0.2882, 0.2038, 0.857], ["Cl", "2i", 0.2965, 0.9561, 0.2693]], "relaxed_in": "r²SCAN+rVV10", "starting_structure": "a measured one from the Crystallography Open Database"}, "ground_state": {"method": "r²SCAN+rVV10", "program": "dft", "energy_above_hull_meV_per_atom": 49, "magnetic_order": "none"}, "notes_on_the_results": {"notes": ["The conductivity isn't settled, since the calculation gives its phonons a mean width of 53.6% of their frequencies, counting none as over 100%, which is too wide for the method, whose limit is 8%. That width may be the method's error, since the crystal has stiff bonds, with phonons up to 3102 cm⁻¹, and where such bonds swing, as in a molecular ion, this method can overstate four-phonon scattering. Without four-phonon scattering, whose calculated rates are unsure once they are so high, the mean width would be 5.2%. The fitted force constants give no imaginary phonon.", "Much of the heat would pass by tunnelling between modes, which this method overestimates in a crystal of weakly bound layers, chains or molecules. The solution itself came to 3.98 W/(m K), as a mean over directions. That and the figures below may be far off, and count as no values. In our tests, crystals that were too anharmonic mostly came out at 0.4 to 0.9 times their measured conductivities, but CuI at 4 times. The force constants were fitted to the forces in 142 randomly displaced supercells, with Born charges found by perturbation theory with r²SCAN.", "By direction, the solution came to 4.17 W/(m K) along a, 3.78 along b and 3.71 along c, and its principal values are 3.50, 3.82 and 4.63. The lowest lies 45° from c. The lowest isn't settled, since much of it is tunnelling between modes, which this method overestimates across weakly bound layers or chains. The middle principal value, 3.82, may be too high, since 98% of it is tunnelling between modes, which this method overestimates across weakly bound chains or molecules.", "The heat capacity is 1.54 MJ/(m³ K). In displacements as large as classical thermal motion's, the cubic forces are 14% of the harmonic ones. The strongest bonds set that figure, which says little of a loosely held atom. Over all the modes, most of which carry little heat, the phonons' widths are on average 53.6% of their frequencies, and would be 5.2% without four-phonon scattering. Four-phonon collisions make 51% of the scattering of those that carry the heat.", "Half of the heat is carried by phonons below 30 cm⁻¹, and nine tenths below 186, in a spectrum that reaches 3102 and whose widest gap runs from 1505 to 3002. Half is carried by free paths of over 1.5 nm, in modes that hold 0.78% of the heat capacity. Half is carried by phonons that are faster than 1.6 km/s, and half by those that live longer than 1.1 ps. These medians follow whichever modes still carry the heat, so more scattering can raise them.", "By frequency, in steps of 100 cm⁻¹ from zero, the shares of the heat are 88, 2, 0, 0, 2 and 7%. By branch, counted from the lowest at each wavevector, the first 6 carry 31, 23, 22, 4, 2 and 3%, and the other 90 together 14%.", "These are the 8 modes with the largest shares of the heat on this mesh of 175 wavevectors, each with its number of equivalent wavevectors, its frequency, speed and lifetime, and their joint share: branch 3 at q = (0, 1/5, 0), ×2, 33 cm⁻¹, 3.1 km/s, 1.9 ps, 6.6%; branch 3 at q = (1/7, −1/5, 0), ×2, 30 cm⁻¹, 2.7 km/s, 1.7 ps, 4.5%; branch 2 at q = (1/7, 0, 0), ×2, 16 cm⁻¹, 1.9 km/s, 3.8 ps, 4.0%; branch 1 at q = (1/7, −1/5, 0), ×2, 15 cm⁻¹, 2.1 km/s, 2.2 ps, 3.6%; branch 1 at q = (0, 1/5, 0), ×2, 15 cm⁻¹, 2.2 km/s, 2.0 ps, 3.4%; branch 2 at q = (0, 0, 1/5), ×2, 15 cm⁻¹, 1.7 km/s, 3.0 ps, 2.7%; branch 2 at q = (0, 1/5, −1/5), ×2, 20 cm⁻¹, 1.7 km/s, 2.9 ps, 2.7%; branch 1 at q = (0, 0, 1/5), ×2, 12 cm⁻¹, 1.6 km/s, 3.2 ps, 2.7%. The modes nearest Γ also stand for the longer waves that the mesh misses, so their shares, and those of the lowest frequencies, depend on the mesh. The four-phonon rates are sampled at random, so the lifetime and share of a mode that is scattered mostly that way can be far off.", "It would be 4% higher without four-phonon scattering, the same with one isotope of each element, and the same by relaxation times. Tunnelling between modes gives 98% of it, or 3.9 W/(m K), which is left out of the shares of the heat above. In grains of 100 nm, whose walls scatter every phonon, it is 3.98 W/(m K), or 100% as much. That includes 3.9 W/(m K) of tunnelling, which was calculated again with the walls' scattering added to the modes' widths. Of the heat in those grains, tunnelling aside, half is carried below 31 cm⁻¹ and nine tenths below 265, and the lowest three branches carry 76%. Tunnelling isn't calculated again for the mean values without four-phonon scattering and with one isotope of each element, but is held at 3.9 W/(m K).", "By the fitted force constants, the lowest optical mode at Γ is 43 cm⁻¹, with 84% of its kinetic energy on Cl (48% on Cl2 and 37% on Cl1); and the lowest mode of the waves that double the cell, at q = (1/2, 0, 0), is 11 cm⁻¹, with 44% of its kinetic energy on Cl (33% on Cl2 and 11% on Cl1), 34% on C (12% on C4) and 15% on Si. Under 40 cm⁻¹ the fit can be off by tens of cm⁻¹, and can hide a weak instability. A mode can be low because its atoms are heavy, so these shares needn't show which atom is held most loosely.", "At 300 K its phonons are strongly damped. Heat then also shifts their frequencies, which is left out, and can change the value by a third or more. The widths and the four-phonon share may be too high, and the conductivity too low, since the crystal has stiff bonds, with phonons up to 3102 cm⁻¹, and where such bonds swing, as in a molecular ion, this method can overstate four-phonon scattering. Hydrogen's zero-point motion is large, and its effect on the force constants is left out. In our test, r²SCAN gave LiH 1.5 times its measured conductivity, and NaH 3 times a pressed pellet's.", "In its harmonic spectrum, by frozen waves, a mode at Γ or on the zone's boundary is too soft, beside the calculation's noise, to be sure of its frequency or that it's real.", "The remaining notes are on the crystal's structure and ground state.", "Its volume ends 6% smaller than in the measured structure from which it began. The calculation leaves out thermal and zero-point expansion."]}, "run_times": {"this_property": ["Drawing of randomly displaced supercells: 8 s on 4 vCPUs (AMD EPYC).", "r²SCAN+rVV10 single point, 146 runs: from 5 s (96 atoms, 4 k-points) to 44 s (128 atoms, 4 k-points) on 16 vCPUs (Intel Xeon), summing to 32 min.", "r²SCAN DFPT permittivity and Born charges with their ground state (32 atoms, 36 k-points, further k-points of its own for the field's response): 17 s on 16 vCPUs (Intel Xeon).", "phono3py and FourPhonon, phonon Boltzmann transport with three-phonon scattering and randomly sampled four-phonon processes, after a fit of force constants to given forces (32 atoms, 175 three-phonon q-points): 23 min on 32 vCPUs (Intel Xeon).", "Together these used 21 vCPU-hours."]}}